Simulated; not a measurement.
{"formula": "Fe2VAl", "space_group": "Fm-3m", "property": "surface energy and band edges", "of": {"face": "(1 1 1)", "terminations": ["V, with Fe at 0.82 Å beneath it as cut", "Fe, with Al at 0.82 Å beneath it as cut"]}, "method": {"name": "r²SCAN on a slab, with HSE06 for the band edges that are marked so", "program": "dft", "known_error": "We haven't tested such a face's values against measurement."}, "notes": ["The slab has no spin, so any moment that Fe would take up at the face is left out.", "The surface stress is rough: in our test on one face of a metal, it went from 0.8 to 1.9 N/m with the mesh and the thickness.", "The cut breaks 28.9 Fe–V (2.45 Å), 21.6 Fe–Fe (2.83 Å), 21.6 V–Al (2.83 Å) and 14.4 Fe–Al (2.45 Å) bonds per nm², for the two new faces together.", "The slab's two sides differ, so its energy and stress are their means, and any pair of numbers is in the order of the terminations.", "The slab is bare and stoichiometric. A learned potential (PET-OMat) chose its cut and starting positions, from which r²SCAN relaxed it, with its middle held. A reconstruction may have been missed.", "The remaining notes are on the crystal's structure and ground state.", "In an intermetallic compound, boride, carbide or silicide of a transition metal, the gap in r²SCAN can be too wide as well as too narrow."], "caution": "Some of these results are doubtful; see the notes after them.", "structure": {"cell": {"a": 5.657}, "sites": [["Fe", "8c", 0.25, 0.25, 0.25], ["V", "4a", 0, 0, 0], ["Al", "4b", 0.5, 0.5, 0.5]], "relaxed_in": "r²SCAN", "starting_structure": "a calculated one from the Materials Project", "slab": {"atoms": 28, "thickness_A": 22.9, "surface_cell": {"a": 4.0, "b": 4.0, "gamma": 120.0}}}, "values": {"mean_surface_energy_J_per_m2": 3.86, "ionisation_energy_eV": null, "electron_affinity_eV": null, "mean_tensile_surface_stress_averaged_over_directions_N_per_m": 0.9, "outer_atoms_move_out_from_slab_middle_A": [{"V": -0.18}, {"Fe": -0.23}]}, "ground_state": {"method": "r²SCAN", "program": "dft", "energy_above_hull_meV_per_atom": 0, "magnetic_order": "none"}, "notes_on_the_results": {"notes": ["Once relaxed, the slab seems to have an electric field inside, which tilts its levels from one face to the other. So its levels are unreliable, and aren't given as values.", "The slab has no gap, because its faces have states of their own or charge passes between them. Moments or a larger reconstruction could open a gap and lower the energy.", "Another cut of this face gives 3.89 J/m², as the mean of its two sides."]}, "run_times": {"this_property": ["The learned potential PET-OMat, first guess at the structure, which DFT may not use (4 atoms): 8 s on 4 vCPUs (Intel Xeon).", "The learned potential PET-OMat, screening and relaxations of candidate slabs, 3 runs (at most 128 atoms): from 22 s (1 face) to 49 s (7 faces) on 16 vCPUs (Intel Xeon), summing to 96 s.", "r²SCAN relaxation in a fixed cell, 4 runs (cell with vacuum): from 43 s (24 atoms, 81 k-points, 3 steps) to 82 s (28 atoms, 63 k-points, 4 steps) on 4 vCPUs (Intel Xeon 6975P-C), summing to 3.8 min.", "r²SCAN relaxation in a fixed cell, 6 runs (cell with vacuum): from 19 s (20 atoms, 36 k-points, 7 steps) to 4.0 min (56 atoms, 54 k-points, 5 steps) on 16 vCPUs (AMD EPYC), summing to 6.4 min.", "r²SCAN relaxation in a fixed cell, 2 runs (40 atoms, cell with vacuum): 6 s (24 k-points, 7 steps) and 6 s (54 k-points, 5 steps) on one H100 GPU.", "r²SCAN single point, 15 runs: from 9 s (4 atoms, 539 k-points) to 5.2 min (40 atoms, 112 k-points, cell with vacuum) on 4 vCPUs, summing to 17 min.", "r²SCAN single point, 10 runs (cell with vacuum): from 18 s (40 atoms, 15 k-points) to 4.9 min (56 atoms, 112 k-points) on 16 vCPUs, summing to 13 min.", "HSE06 single point with band energies (4 atoms, 7×7×7 k-mesh, bands at 2 k-points): 13 s on 16 vCPUs (AMD EPYC).", "r²SCAN single point with band energies (4 atoms, 7×7×7 k-mesh, bands at 1 k-point): 4 s on 4 vCPUs (AMD EPYC).", "HSE06 single point, 4 runs (cell with vacuum): from 4.4 min (20 atoms, 25 k-points) to 79 min (40 atoms, 15 k-points) on 16 vCPUs, summing to 1.9 h.", "HSE06 single point, with its SCF unconverged (20 atoms, 25 k-points, cell with vacuum): 41 s on 16 vCPUs (AMD EPYC).", "Together these used 37 vCPU-hours and 12 s of an H100.", "These runs were for 4 cuts of its faces together."]}}